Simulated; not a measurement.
{"formula": "Ca2NiZn", "space_group": "R3m", "property": "orbital make-up of the electronic states", "method": {"name": "r²SCAN+rVV10, with Löwdin's projections of the states", "program": "our DFT code", "known_error": "In our tests on 61 crystals, our DFT code and VASP agreed within 0.05 eV on a centre and 1 point on a share nine times in ten, but another choice of orbitals often changes a share by 10 to 60% of itself, and typically moves a centre by 0.1 eV, or by 0.3 for an early metal's d and 0.7 for a metal's p."}, "notes": ["Our DFT code projects the states on free atoms' orbitals, made orthogonal by Löwdin's method, and our own script averages over energy, so counts and shares are approximate.", "A shell's centre is the mean energy of the middle 80% of its filled states, over all its element's atoms, and its marks are the means around their 10% and 90% points. Its count includes its share of the bonds, so a formally empty shell has one too.", "In our tests against measurement (in arXiv:1505.05245 and arXiv:2007.11150), r²SCAN put the d states of Zn and Cd 1.6 to 3.2 eV too high.", "Energies are from the Fermi level, and states are counted down to −12 eV, or −17 for Zn 3d. A shell may have gaps between its marks, so its centre is a mean and needn't be a level. Weight in a distant band can pull a mark far out, and the centre too.", "Densities of states are of both spins, and are converged to about 5%, except beside narrow peaks and in dips. Those at the Fermi level are averaged over about 0.1 eV, so beside a steep edge they take in its tail.", "The empty d shell of Ca is projected on for the shares, and not for the counts.", "The d shell of Ca is wide enough to take in part of the neighbours' states, so its weight at the Fermi level can be too high."], "caution": "Some of these results are doubtful; see the notes after them.", "values": {"filled_shells": {"Ni 3d": {"electrons_per_atom": 9.2, "centre_eV": -1.61, "lower_mark_eV": -2.3, "upper_mark_eV": -1.0}, "Zn 3d": {"electrons_per_atom": 10.0, "centre_eV": -7.42, "lower_mark_eV": -7.5, "upper_mark_eV": -7.4}}, "states_at_the_fermi_level_per_eV_per_atom": 0.59, "mean_states_per_eV_per_atom_in_ranges_from_the_fermi_level": {"−1.5 to 0 eV": 1.12, "−0.3 to 0 eV": 0.53, "0 to 0.3 eV": 0.67, "0 to 1.5 eV": 0.79}, "shares_at_the_fermi_level_percent": {"Ca 3d": 37, "Ni 3d": 16, "the rest": 46}, "states_at_the_fermi_level_per_eV_per_atom_of_its_element": {"Ca 3d": 0.44, "Ni 3d": 0.39, "Zn 3d": 0.01}}, "structure": {"cell": {"a": 4.107, "c": 21.632}, "sites": [["Ca", "3a", 0, 0, 0], ["Ca", "3a", 0, 0, 0.1754], ["Ni", "3a", 0, 0, 0.4206], ["Zn", "3a", 0, 0, 0.7545]], "relaxed_in": "r²SCAN+rVV10", "starting_structure": "a calculated one from the Alexandria database"}, "ground_state": {"method": "r²SCAN+rVV10", "program": "our DFT code", "energy_above_hull_meV_per_atom": 15, "magnetic_order": "none"}, "notes_on_the_results": {"notes": ["Within 1.5 eV of the Fermi level the density of states, per eV and atom and averaged over about 0.1 eV, is highest (4.47) at −1.45 eV. It stays above half of that from −1.68 to −1.32 eV, which reaches beyond those 1.5 eV. Within 1.5 eV of the Fermi level it is lowest (0.43) at −0.90 eV.", "The rest of the states lies in shells that aren't named, such as most elements' outer s, or in no orbital, as between the atoms. At the Fermi level it is so large that the named shells are a poor description. Most metals' empty p shells aren't projected on, so their neighbours' counts and shares take in part of that weight."]}, "run_times": {"this_property": ["Our DFT code, r²SCAN+rVV10 single point with density of states, 2 runs (4 atoms, 10×10×10 k-mesh, 19×19×19 k-mesh for the density of states): 21 to 42 s each on 16 vCPUs.", "Of these, the runs added for the analysis of the shells (methods run: r²SCAN+rVV10) used 11 vCPU-minutes.", "Of these, the runs added for the analysis of the Fermi level (methods run: r²SCAN+rVV10) used 5.6 vCPU-minutes.", "A calculation may also rest on runs that weren't added for it."]}}